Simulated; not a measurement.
{"formula": "Tb3SiBr3", "space_group": "I4_132", "property": "optical response and colour of a metal", "method": {"name": "r²SCAN+rVV10", "program": "our DFT code", "known_error": "In our tests on 21 metals, its reflectance near 633 nm missed the measured one by 4 percentage points in the median, but by 19 to 28 in copper, TiN and AuAl₂, and in an earlier test by 38 in VN."}, "notes": ["The spectrum is that of independent particles, without local fields or spin–orbit coupling. The free electrons' damping isn't calculated, but taken as 0.1 eV. The transitions between bands are smeared by 0.1 eV, and their lifetimes, which would smooth peaks and dips, are left out.", "A reflectance is a flat surface's at normal incidence, and the colour is that of its mirror reflection in daylight. They and ε are means over polarisations. The film is free-standing and has that mean ε, and the sunlight is AM1.5G. The sphere is far smaller than the wavelength, and a value for a range is a mean over photon energy. The dip is the lowest clear local minimum from 390 to 750 nm, and its place is only rough.", "The 4f electrons of Tb are held in the core, so every transition from or to them is missing.", "The lowest plasmon is taken as the first energy at which ε₁ rises through zero with an ε₂ under 2, or under 5 if that zero is sharp. The strongest peak of energy loss can lie far higher. Over 8 eV ε₁ often grazes zero, so the plasmon can be many eV wide, and another zero could have counted. Its energy hasn't been tested against measurement.", "The remaining notes are on the crystal's structure and ground state.", "Tb is calculated as trivalent, with its 4f electrons held in the core, so their moment and levels are left out. Its PAW file is pslibrary's, regenerated with an added f projector that was set by agreement with VASP."], "values": {"unscreened_plasma_energy_of_free_electrons_eV": 1.98, "lowest_plasmon_eV": 12.19, "interband_onset_eV": null, "reflectance_percent": {"450 nm": 19, "550 nm": 25, "633 nm": 26, "650 nm": 27}, "permittivity_at_633_nm": {"ε1": 2.0, "ε2": 5.4}, "dip_in_reflectance": {"wavelength_nm": 410, "reflectance_percent": 17}, "interband_ε2": {"0.5 eV": 24, "0.75 eV": 23, "1 eV": 13, "1.25 eV": 8.6, "1.5 eV": 6.6, "2 eV": 5.2, "3 eV": 3.2, "5 eV": 3.4}, "colour_CIELAB": {"L*": 56, "a*": 0, "b*": 9, "C*": 9}, "sunlight_absorbed_by_an_opaque_piece_percent": 65, "daylight_through_a_10_nm_film_percent": 61, "absorption_of_a_small_sphere_in_water_um2_per_um3": {"400 to 700 nm": 19, "700 to 1350 nm": 14}, "mean_interband_ε2_from_800_to_2500_nm": 15}, "structure": {"cell": {"a": 11.494}, "sites": [["Tb", "24g", 0.125, 0.1142, 0.3642], ["Si", "8a", 0.125, 0.125, 0.125], ["Br", "24h", 0.125, 0.3827, 0.8673]], "relaxed_in": "r²SCAN+rVV10", "starting_structure": "a measured one from the Crystallography Open Database"}, "ground_state": {"method": "r²SCAN+rVV10", "program": "our DFT code", "energy_above_hull_meV_per_atom": 0, "magnetic_order_without_4f_moments": "none"}, "notes_on_the_results": {"notes": ["The mean ε₁ first rises through zero at 0.48 eV, but with an ε₂ of 27 that is too damped to count as a plasmon. The lowest zero that is sharp, or has little loss, is the plasmon at 12.19 eV.", "Up to 8 eV, the mean ε₂ of the transitions between bands has a local peak of 5.8 at 4.0 eV. It is already over 1 at 0.3 eV, the lowest energy that is looked at, so no onset is given. A clear window, in which it stays under 1 just above the plasmon, is looked for only where the plasmon lies under 5 eV.", "Between 0.5 and 5 eV, a small sphere of it in water absorbs with its most prominent peak at 2.36 eV, where its cross-section for each volume is 22 μm² per μm³ and ε is 2.1 + 4.7i. By 5 eV that cross-section has risen further, to 34. The sphere's plasmon needs ε₁ near −3.5 and a small ε₂."]}, "run_times": {"this_property": ["Our DFT code, r²SCAN+rVV10 single point with independent-particle optics (28 atoms, 5×5×5 k-mesh, 385 bands, k·p interpolation between the k-points): 93 s on 16 vCPUs (AMD EPYC)."]}}